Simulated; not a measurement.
{"formula": "C17H14O6", "space_group": "P-1", "property": "electric field gradients and quadrupole couplings", "method": {"name": "r²SCAN+rVV10", "program": "dft", "known_error": "In our tests on 74 crystals, 83 quadrupole couplings of various elements lay typically 10% from the measured ones, and within 25% four times in five, though small ones can be far off."}, "notes": ["The gradients are for atoms at rest. Vzz is the tensor's principal value of largest size. A coupling is the size of eQVzz/h, for the isotope's tabulated quadrupole moment Q (Stone, IAEA, INDC(NDS)-0833, 2021). A site's number counts its element's sites in the structure's order.", "Our tests had no ²H. Where water or a CH₃, NH₃ or NH₄ group turns, a measured coupling is an average, and can be far smaller.", "The remaining notes are on the crystal's structure and ground state.", "In a crystal of molecules, the gap in r²SCAN+rVV10 was typically 35 to 45% narrower than by G₀W₀ in our tests."], "caution": "Some of these results are doubtful; see the notes after them.", "structure": {"cell": {"a": 6.746, "b": 6.998, "c": 14.567, "alpha": 82.31, "beta": 88.89, "gamma": 77.04}, "sites": [["C", "2i", 0.0198, 0.2871, 0.2001], ["C", "2i", 0.0382, 0.7783, 0.1236], ["C", "2i", 0.0363, 0.7289, 0.9579], ["C", "2i", 0.0697, 0.2215, 0.9575], ["C", "2i", 0.0614, 0.1703, 0.7962], ["C", "2i", 0.0904, 0.3048, 0.3575], ["C", "2i", 0.1168, 0.6167, 0.6276], ["C", "2i", 0.1608, 0.2553, 0.2714], ["C", "2i", 0.1879, 0.6384, 0.7878], ["C", "2i", 0.2408, 0.6606, 0.95], ["C", "2i", 0.2566, 0.5875, 0.7], ["C", "2i", 0.2833, 0.7035, 0.4885], ["C", "2i", 0.2739, 0.1165, 0.7964], ["C", "2i", 0.2831, 0.1725, 0.9555], ["C", "2i", 0.2848, 0.0785, 0.637], ["C", "2i", 0.3283, 0.6128, 0.864], ["C", "2i", 0.3836, 0.1202, 0.8762], ["H", "2i", -0.0269, 0.1709, 0.7349], ["H", "2i", 0.1687, 0.3552, 0.4757], ["H", "2i", 0.2027, 0.7359, 0.125], ["H", "2i", 0.1826, 0.8505, 0.4738], ["H", "2i", 0.1777, -0.0186, 0.6401], ["H", "2i", 0.2045, 0.2319, 0.6172], ["H", "2i", 0.3206, 0.1966, 0.2606], ["H", "2i", 0.3305, 0.643, 0.4245], ["H", "2i", 0.3383, 0.6325, 0.0107], ["H", "2i", 0.3695, 0.18, 0.0162], ["H", "2i", 0.4169, 0.7115, 0.5276], ["H", "2i", 0.4028, 0.0351, 0.5871], ["H", "2i", 0.4517, 0.9173, 0.1263], ["H", "2i", 0.4801, 0.4866, 0.2505], ["O", "2i", 0.0919, 0.2429, 0.1157], ["O", "2i", 0.1754, 0.5689, 0.5407], ["O", "2i", 0.2254, 0.2736, 0.428], ["O", "2i", 0.3868, 0.0591, 0.7233], ["O", "2i", 0.454, 0.5147, 0.6871], ["O", "2i", 0.4828, 0.4509, 0.1463]], "relaxed_in": "r²SCAN+rVV10", "starting_structure": "a measured one from the Crystallography Open Database"}, "values": {"sites": {"C1": {"Vzz_1e21_V_per_m2": -3.83, "asymmetry": 0.38}, "C2": {"Vzz_1e21_V_per_m2": 3.17, "asymmetry": 0.08}, "C3": {"Vzz_1e21_V_per_m2": -4.09, "asymmetry": 0.1}, "C4": {"Vzz_1e21_V_per_m2": 1.6, "asymmetry": 0.91}, "C5": {"Vzz_1e21_V_per_m2": 1.89, "asymmetry": 0.28}, "C6": {"Vzz_1e21_V_per_m2": -3.43, "asymmetry": 0.11}, "C7": {"Vzz_1e21_V_per_m2": 3.29, "asymmetry": 0.21}, "C8": {"Vzz_1e21_V_per_m2": 0.98, "asymmetry": 0.6}, "C9": {"Vzz_1e21_V_per_m2": 0.75, "asymmetry": 0.63}, "C10": {"Vzz_1e21_V_per_m2": 1.44, "asymmetry": 0.3}, "C11": {"Vzz_1e21_V_per_m2": -2.96, "asymmetry": 0.22}, "C12": {"Vzz_1e21_V_per_m2": 5.0, "asymmetry": 0.14}, "C13": {"Vzz_1e21_V_per_m2": -3.68, "asymmetry": 0.03}, "C14": {"Vzz_1e21_V_per_m2": 3.19, "asymmetry": 0.15}, "C15": {"Vzz_1e21_V_per_m2": 4.46, "asymmetry": 0.05}, "C16": {"Vzz_1e21_V_per_m2": 3.92, "asymmetry": 0.48}, "C17": {"Vzz_1e21_V_per_m2": 2.12, "asymmetry": 0.34}, "H1": {"Vzz_1e21_V_per_m2": 2.93, "asymmetry": 0.09, "isotope": "2H", "quadrupole_coupling_size_MHz": 0.202, "highest_NQR_line_MHz": 0.156}, "H2": {"Vzz_1e21_V_per_m2": 3.57, "asymmetry": 0.13, "isotope": "2H", "quadrupole_coupling_size_MHz": 0.246, "highest_NQR_line_MHz": 0.193}, "H3": {"Vzz_1e21_V_per_m2": 2.84, "asymmetry": 0.08, "isotope": "2H", "quadrupole_coupling_size_MHz": 0.196, "highest_NQR_line_MHz": 0.151}, "H4": {"Vzz_1e21_V_per_m2": 2.7, "asymmetry": 0.09, "isotope": "2H", "quadrupole_coupling_size_MHz": 0.187, "highest_NQR_line_MHz": 0.144}, "H5": {"Vzz_1e21_V_per_m2": 2.67, "asymmetry": 0.08, "isotope": "2H", "quadrupole_coupling_size_MHz": 0.184, "highest_NQR_line_MHz": 0.142}, "H6": {"Vzz_1e21_V_per_m2": 2.72, "asymmetry": 0.1, "isotope": "2H", "quadrupole_coupling_size_MHz": 0.188, "highest_NQR_line_MHz": 0.145}, "H7": {"Vzz_1e21_V_per_m2": 2.86, "asymmetry": 0.1, "isotope": "2H", "quadrupole_coupling_size_MHz": 0.197, "highest_NQR_line_MHz": 0.153}, "H8": {"Vzz_1e21_V_per_m2": 2.67, "asymmetry": 0.1, "isotope": "2H", "quadrupole_coupling_size_MHz": 0.185, "highest_NQR_line_MHz": 0.143}, "H9": {"Vzz_1e21_V_per_m2": 2.8, "asymmetry": 0.11, "isotope": "2H", "quadrupole_coupling_size_MHz": 0.193, "highest_NQR_line_MHz": 0.15}, "H10": {"Vzz_1e21_V_per_m2": 2.85, "asymmetry": 0.05, "isotope": "2H", "quadrupole_coupling_size_MHz": 0.197, "highest_NQR_line_MHz": 0.15}, "H11": {"Vzz_1e21_V_per_m2": 2.65, "asymmetry": 0.08, "isotope": "2H", "quadrupole_coupling_size_MHz": 0.183, "highest_NQR_line_MHz": 0.141}, "H12": {"Vzz_1e21_V_per_m2": 2.78, "asymmetry": 0.08, "isotope": "2H", "quadrupole_coupling_size_MHz": 0.192, "highest_NQR_line_MHz": 0.148}, "H13": {"Vzz_1e21_V_per_m2": 2.89, "asymmetry": 0.07, "isotope": "2H", "quadrupole_coupling_size_MHz": 0.2, "highest_NQR_line_MHz": 0.153}, "H14": {"Vzz_1e21_V_per_m2": 2.14, "asymmetry": 0.24, "isotope": "2H", "quadrupole_coupling_size_MHz": 0.148, "highest_NQR_line_MHz": 0.12}, "O1": {"Vzz_1e21_V_per_m2": 15.7, "asymmetry": 0.18, "Vzz_axis": "at 30° to its shortest bond (to C)", "isotope": "17O", "quadrupole_coupling_size_MHz": 9.75, "highest_NQR_line_MHz": 2.91}, "O2": {"Vzz_1e21_V_per_m2": -19.3, "asymmetry": 0.86, "Vzz_axis": "at 90° to its shortest bond (to C)", "isotope": "17O", "quadrupole_coupling_size_MHz": 12.0, "highest_NQR_line_MHz": 3.24}, "O3": {"Vzz_1e21_V_per_m2": 14.9, "asymmetry": 0.79, "Vzz_axis": "at 45° to the line to its nearest atom, an H", "isotope": "17O", "quadrupole_coupling_size_MHz": 9.23, "highest_NQR_line_MHz": 2.53}, "O4": {"Vzz_1e21_V_per_m2": 17.1, "asymmetry": 0.67, "Vzz_axis": "at 31° to its shortest bond (to C)", "isotope": "17O", "quadrupole_coupling_size_MHz": 10.6, "highest_NQR_line_MHz": 2.96}, "O5": {"Vzz_1e21_V_per_m2": 13.8, "asymmetry": 0.48, "Vzz_axis": "at 56° to the line to its nearest atom, an H", "isotope": "17O", "quadrupole_coupling_size_MHz": 8.56, "highest_NQR_line_MHz": 2.47}, "O6": {"Vzz_1e21_V_per_m2": -13.3, "asymmetry": 0.52, "Vzz_axis": "at 87° to its shortest bond (to C)", "isotope": "17O", "quadrupole_coupling_size_MHz": 8.22, "highest_NQR_line_MHz": 2.35}}}, "ground_state": {"method": "r²SCAN+rVV10", "program": "dft", "energy_above_hull_meV_per_atom": 246, "magnetic_order": "none"}, "notes_on_the_results": {"notes": ["By Löwdin's projections, O1's p orbital along the axis of Vzz holds 1.26 electrons, and the two across it 1.69 each on average; O2's p orbital along the axis of Vzz holds 1.89 electrons, and the two across it 1.43 each on average; O4's p orbital along the axis of Vzz holds 1.25 electrons, and the two across it 1.72 each on average. These counts move charge from anions to cations, so they compare only between sites with like neighbours, and to about 0.03 electron. In our tests such counts followed large changes of a gradient, but not always those of about 10%.", "Where the asymmetry is near 1, Vzz's sign and axis say little.", "The remaining notes are on the crystal's structure and ground state.", "Its volume ends 6% smaller than in the measured structure from which it began. The calculation leaves out thermal and zero-point expansion."]}, "run_times": {"this_property": ["r²SCAN+rVV10 single point with electric field gradients (74 atoms, 72 k-points): 47 s on 16 vCPUs (Intel Xeon).", "r²SCAN+rVV10 single point (74 atoms, 72 k-points): 85 s on 16 vCPUs (Intel Xeon).", "Together these used 35 vCPU-minutes."]}}